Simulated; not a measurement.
{"formula": "MnFePtAl", "space_group": "F-43m", "property": "magnetic ground state among collinear orders", "method": {"name": "r²SCAN", "program": "dft", "known_error": "On metals of V to Ni other than oxides and halides in our tests, it told rightly whether a magnet has a net moment or is an antiferromagnet in 82 of 96, made strong magnets' net moments 14% too large on average, and gave moments to 13 of 22 that have no magnetic order. Its competing phases and elements may have used any of our builds. Put on one zero, their energies agreed within 0.13 meV per atom in nine of ten, but about one magnetic run in fifty ended in another state."}, "notes": ["The moments are spins alone, and a site's is that within a sphere whose radius is about 0.4 of its atom's shortest bond.", "The values with spin–orbit coupling rest on a further run, with no atom moved and the spins started along c. All the others leave it out.", "Moments that are too large can reverse the polarisation's sign, as they do in iron.", "r²SCAN puts the magnetic metals Cr, Fe and Co too low in energy beside many of their compounds, so one that has been made can seem unstable, most of all where that element is among its competing phases.", "In our tests r²SCAN made most magnetic metals' net moments too large, a few by over half. A weak moment can be several times too large, and even a large one may not be real."], "caution": "Some of these results are doubtful; see the notes after them.", "structure": {"cell": {"a": 6.022}, "sites": [["Mn", "4a", 0, 0, 0], ["Fe", "4c", 0.25, 0.25, 0.25], ["Pt", "4d", 0.75, 0.75, 0.75], ["Al", "4b", 0.5, 0.5, 0.5]], "relaxed_in": "r²SCAN", "starting_structure": "a calculated one from the Open Quantum Materials Database"}, "values": {"magnetic_order": "ferrimagnetic", "kind_of_order_is_decided_in_this_method": true, "net_moment_μB_per_formula_unit": 4.02, "magnetisation_T": 0.86, "site_moments_μB": {"Mn": [3.58, -3.81], "Fe": 2.35, "Pt": 0.16, "Al": -0.08}, "spin_polarisation_at_fermi_level_percent": -24, "with_spin_orbit": {"sizes_of_spin_moments_μB": {"Mn": {"from": 3.56, "to": 3.79}, "Fe": 2.34, "Pt": 0.15}, "net_spin_moment_μB_per_formula_unit": 4.0}, "without_it_on_the_same_k_points": {"sizes_of_spin_moments_μB": {"Mn": {"from": 3.58, "to": 3.8}, "Fe": 2.35, "Pt": 0.16}, "net_spin_moment_μB_per_formula_unit": 4.01}, "list_of_orders": [{"order": "the ground state's order (spins opposed in 1/4 of the Fe–Mn pairs at 2.60 Å, half of the Mn–Mn pairs at 4.24 Å and none of the Fe–Fe pairs at 4.24 Å)", "energy_meV_per_magnetic_atom": -74}, {"order": "spins opposed in half of the Fe–Mn pairs at 2.60 Å, 2/3 of the Mn–Mn pairs at 4.24 Å and 2/3 of the Fe–Fe pairs at 4.24 Å", "energy_meV_per_magnetic_atom": -46}, {"order": "spins opposed in 3/4 of the Fe–Mn pairs at 2.60 Å, half of the Mn–Mn pairs at 4.24 Å and half of the Fe–Fe pairs at 4.24 Å", "energy_meV_per_magnetic_atom": -32}, {"order": "parallel spins", "energy_meV_per_magnetic_atom": 0}, {"order": "Fe opposed to Mn (spins opposed in all of the Fe–Mn pairs at 2.60 Å, none of the Mn–Mn pairs at 4.24 Å and none of the Fe–Fe pairs at 4.24 Å)", "energy_meV_per_magnetic_atom": 40}]}, "ground_state": {"method": "r²SCAN", "program": "dft", "energy_above_hull_meV_per_atom": 109}, "notes_on_the_results": {"notes": ["By their coarse meshes of k-points, the list's energies can be several meV off.", "The polarisation is averaged over about 0.1 eV, and is negative since it favours the minority spin.", "Spins are opposed in 1/4 of the Fe–Mn pairs at 2.61 Å.", "This is the lowest state found from 13 collinear starts. The list's distances and energies, per Mn or Fe atom, are from rougher runs with fewer k-points, on the structure to which parallel spins first relaxed. With the two compared states relaxed and with the full k-points, this state lies 72 meV per Mn or Fe atom below parallel spins. The list leaves out further states, from −31 up.", "Parallel spins gain 17.3 meV per Mn or Fe atom by a distortion that changes the crystal's symmetry, to which an opposed order led, and the comparison allows for that.", "In its magnetic order, a distortion shifts atoms by up to 0.07 Å, which is averaged out in the structure that is given."]}}